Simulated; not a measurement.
{"property": "XPS core-level shifts at a defect", "host": "diamond", "formula": "C", "space_group": "Fd-3m", "defect": "B on a site of C next to Sn on a site of C", "symbol": "B_C–Sn_C(+1)", "charge": 1, "series": ["Core-level shifts of Sn in diamond", "Core-level shifts of the host's atoms around a guest on a site of C next to Sn on a site of C in diamond"], "method": "Every value is calculated by DFT, and not measured, in the plane-wave PAW program VASP 6.6.1. The cell has 216 sites, on a lattice from r²SCAN in our DFT code, with one mean-value k-point, a cutoff of 410 eV and the PAW files B_GW, C and Sn_d. The start is the lowest state of this charge in an earlier search of many sites, shapes and spins, in r²SCAN and HSE06. Its relaxation is in the meta-GGA r²SCAN, as a closed shell. That state's bonds, charges and core levels are used to choose at most three atoms, within 5.5 Å of the defect. On that structure, r²SCAN, the screened hybrid HSE06 and the GGA PBEsol give each one's binding energy as the difference of two total energies (ΔSCF), without and with a whole core hole. Its electron leaves the cell, the valence electrons relax, and the atoms and the other core electrons are held. The hole has no spin, and there is no spin–orbit coupling. Such an energy holds a constant of the PAW file, so only its shift is given, from a reference in the same supercell. Our own code aligns each cell with the perfect one by its far atoms' core levels, and takes out the potential of a charged defect's images, as Kumagai and Oba's point charges (Phys. Rev. B 89, 195205) in the crystal's calculated static permittivity. The warm-ups start from neutral atoms' density, which in a charged cell draws a harmless warning from VASP's mixer (BRMIX).", "definitions": "A positive shift is to a higher binding energy. It's that between two peaks of one sample, with one Fermi level, in the limit of few defects. A defect that moves the Fermi level also moves all the peaks together, which isn't counted. A charged defect's own potential is counted, with no screening by free carriers or by a nearby defect of the other sign. The initial-state part is from the Kohn–Sham core level in the ground state, and the screening part is the rest, which is negative where the electrons screen the hole better than at the reference. The final state is the one that an SCF with a closed shell reached, and there are no satellites, widths or intensities. Few atoms lie beside a dilute defect, so a shift doesn't show that its peak could be seen. A small v is a vacancy.", "lab_check": "This method missed its lab check, whose mark was a mean miss of 25%. On 36 shifts of a host's atom with one or two known bonds changed, r²SCAN's mean miss was 0.63 eV, or 56% of the measured shifts' mean size (59% in HSE06 and 52% in PBEsol). Of the 34 that were measured at 0.3 eV or more, it gave 33 the right sign and 1 almost no shift, but it gave the smaller shift of Si–H in silicon the wrong sign. All are lines of O, C, Si, Ge or As, so no metal's line was checked, and none was measured at a lone defect in a bulk crystal. They are of the same bond at a surface, at an interface or in a film, where its strain, screening and charge differ. Our shift was too large in 13 of the 14 where our defect was charged (mostly O–H), and too small in 15 of the 22 where it was neutral. On 6 shifts between two forms of a guest, mostly in heavily doped or implanted samples, r²SCAN's mean miss was 2.55 eV (89%), with every sign right. Most of that miss is from two shifts in SiO₂ between forms of opposite charge, which it made about 2.5 times too large.", "known_error": "In our tests in r²SCAN, a cell about twice as large moved 35 shifts at 16 charged defects by a mean 0.02 eV (1.5% of their mean size) and at most 0.08, and 12 shifts at 6 neutral ones by a mean 0.04 eV (6%) and at most 0.15, at a deep defect in silicon. A cutoff of 600 eV with harder PAW files for the light elements moved 20 shifts by a mean 0.01 eV (0.7%). Like atoms' core levels in the perfect cells differ by up to 0.04 eV, and mostly by under 0.01, so a shift of under 0.1 eV means little. Searching 61 defects again, with three times the random moves, found a lower state at 7 of their 183 stable charges (4%).", "notes": ["With one k-point, atoms that should be alike beside a deep defect in silicon can differ in their places and shifts, and the most shifted of them is the one given. This host has shown the same error.", "In our test on one pair of gas molecules, the frozen core of this PAW file for B made the B 1s shift 7% larger than all-electron ΔSCF's in PySCF."], "lines": [{"line": "B 1s", "atom": "B1", "which": "the defect's own B", "neighbours_in_r²SCAN": "3 C at 1.53 Å and 1 Sn at 2.01 Å", "against": "the line of B_C(-1) in the same crystal", "no_value": {"r²SCAN": "With the core hole, a level was partly filled."}}, {"line": "Sn 3d", "atom": "Sn2", "which": "the defect's own Sn", "neighbours_in_r²SCAN": "6 C at 1.90 to 2.48 Å and 1 B at 2.01 Å", "against": "the line of Sn_C(0) in the same crystal", "shift_eV": {"r²SCAN": 1.82, "HSE06": 1.96, "PBEsol": 1.76}, "agreement_between_methods": "The three methods agree on the sign. They span 0.20 eV, or 11% of their mean size.", "parts_in_r²SCAN_eV": {"initial_state": 1.89, "screening": -0.07}, "alignment_and_images_included_in_r²SCAN_eV": 0.61, "reference_sites_in_r²SCAN": [{"neighbours": "4 C at 1.88 Å"}]}, {"line": "C 1s", "atom": "C4", "which": "the C whose bonds the defect changes most, or one of several such, which is on or near a site of its own, 1.5 Å from the nearest part of the defect", "neighbours_in_r²SCAN": "1 B at 1.53 Å, 3 C at 1.54 to 1.59 Å and 1 Sn at 2.48 Å", "against": "the line of C in the perfect crystal", "shift_eV": {"r²SCAN": 0.6, "HSE06": 0.64, "PBEsol": 0.59}, "agreement_between_methods": "The three methods agree on the sign. They span 0.05 eV, or 8% of their mean size.", "parts_in_r²SCAN_eV": {"initial_state": 0.78, "screening": -0.18}, "alignment_and_images_included_in_r²SCAN_eV": 0.8, "reference_sites_in_r²SCAN": [{"neighbours": "4 C at 1.54 Å"}]}], "structure_in_r²SCAN": {"shape": "One B lies 0.58 Å from a 4-fold site of C, with 3 C at 1.53 Å and 1 Sn at 2.01 Å. One Sn lies on a 4-fold site of C, with 6 C at 1.90 to 2.48 Å and 1 B at 2.01 Å. Those two atoms are 2.01 Å apart.", "largest_force_eV_per_Å": 0.02, "triplet_above_the_closed_shell_at_this_structure_and_k_point_eV": 1.43, "nearest_and_most_shifted_atoms": {"columns": "atom, x, y and z (Å from the defect's middle), and initial-state shift (eV; B 1s, C 1s and Sn 3d) from its own site in the perfect crystal, or for one of the defect's own atoms from its reference", "rows": ["B1 -0.581 0.581 0.581 +5.24", "Sn2 0.581 -0.581 -0.581 +1.89", "C3 0.707 1.169 1.169 +0.78", "C4 -1.168 1.169 -0.707 +0.78", "C5 -1.168 -0.707 1.169 +0.78", "C6 -0.457 -1.703 -1.703 -0.37", "C7 1.703 0.457 -1.703 -0.37", "C8 1.703 -1.703 0.457 -0.37", "C9 -2.060 0.255 2.061 +1.44", "C10 -2.060 2.061 0.255 +1.44", "C11 -0.255 2.061 2.061 +1.43", "C12 -1.140 2.935 1.140 +1.00", "C13 -1.140 1.140 2.935 +1.00", "C14 -2.935 1.140 1.140 +1.00", "C15 -1.205 -0.674 -2.496 +0.76", "C16 -1.205 -2.496 -0.674 +0.76", "C17 -0.240 2.056 -1.563 +0.91", "C18 -0.240 -1.563 2.056 +0.91"]}, "references": {"B_C(-1)": "One B lies on a 4-fold site of C, with 4 C at 1.58 Å.", "Sn_C(0)": "One Sn lies on a 4-fold site of C, with 4 C at 1.88 Å."}, "primitive_cell_Å": ["0.0000 1.7799 -1.7799", "-1.7799 -1.7799 0.0000", "0.0000 1.7799 1.7799"], "supercell_matrix": [[-3, 0, 3], [-3, 0, -3], [-3, -6, -3]], "nearest_image_Å": 10.7}, "run_times": ["r²SCAN relaxation in VASP, with core levels and a triplet's single point, 3 runs (216 atoms): 262 to 478 s each on 16 vCPUs (AMD EPYC, Intel Xeon).", "r²SCAN relaxation of the perfect cell in VASP, with core levels and Bader charges (216 atoms): 156 s on 16 vCPUs (AMD EPYC).", "r²SCAN single point in VASP, and its Bader charges in critic2 (216 atoms): 141 s on 16 vCPUs (AMD EPYC).", "r²SCAN single points without a core hole and with each, in VASP, from a semilocal warm-up, 4 runs (216 atoms): 139 to 486 s each on 16 vCPUs (AMD EPYC, Intel Xeon).", "HSE06 single point without a core hole, in VASP, from a semilocal warm-up, 3 runs (216 atoms): 244 to 408 s each on 16 vCPUs (AMD EPYC, Intel Xeon).", "HSE06 single point with a core hole, in VASP, from a semilocal warm-up, 4 runs (216 atoms): 319 to 477 s each on 16 vCPUs (AMD EPYC).", "PBEsol single points without a core hole and with each, in VASP, from a semilocal warm-up, 3 runs (216 atoms): 156 to 278 s each on 16 vCPUs (AMD EPYC).", "PBEsol single point without a core hole, in VASP, from a semilocal warm-up (216 atoms): 80 s on 16 vCPUs (AMD EPYC)."]}